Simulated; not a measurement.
{"formula": "FeV3(PO4)6", "space_group": "R3", "property": "orbital make-up of the electronic states", "method": {"name": "r²SCAN+U (U = 2.5 eV on Fe and 1 eV on V), with Löwdin's projections of the states", "program": "our DFT code", "known_error": "In our tests on eleven compounds of Cr to Ni, VASP's U, which acts on other orbitals than our DFT code's, gave the d states 1 to 9 points more of the valence edge, in one made the lowest empty state another band's, and moved the d states' centre up by up to 0.4 eV and the anion's p down by up to 0.6 in the five where those were compared, while another choice of orbitals often changes a share by 10 to 60% of itself."}, "notes": ["Our DFT code projects the states on free atoms' orbitals, made orthogonal by Löwdin's method, and our own script averages over energy, so counts and shares are approximate.", "A shell's centre is the mean energy of the middle 80% of its filled states, over all its element's atoms, and its marks are the means around their 10% and 90% points. Its count includes its share of the bonds, so a formally empty shell has one too.", "What a shell has below the lowest energy that is counted, as in the 2s bands of N, O and F, is left out, so its count can be short.", "Energies are from the valence-band top, and states are counted down to −12 eV. A shell may have gaps between its marks, so its centre is a mean and needn't be a level. Weight in a distant band can pull a mark far out, and the centre too.", "The U lowers the filled states of the shell that it acts on and raises the empty ones, so these figures depend on its size.", "The shares of the highest filled and the lowest empty state are means over any states that are degenerate with them. Those within 0.3 eV can differ, since a flatter band nearby can outweigh that state.", "The rest of the states lies in shells that aren't named, such as most elements' outer s, or in no orbital, as between the atoms. Most metals' empty p shells aren't projected on, so their neighbours' counts and shares take in part of that weight.", "The remaining notes are on the crystal's structure and ground state.", "In our tests on oxides, the gap in r²SCAN with a U missed measured ones by 0.5 eV on average, and was about as often too wide as too narrow.", "r²SCAN+U can choose the wrong magnetic order, or give one to a crystal that really has none."], "caution": "The crystal's structure or ground state is in some doubt; see the notes after the results.", "values": {"filled_shells": {"Fe 3d": {"electrons_per_atom": 5.5, "centre_eV": -5.51, "lower_mark_eV": -7.4, "upper_mark_eV": -1.7}, "V 3d": {"electrons_per_atom": 2.8, "centre_eV": -4.42, "lower_mark_eV": -7.9, "upper_mark_eV": -1.5}, "P 3p": {"electrons_per_atom": 1.0, "centre_eV": -5.26, "lower_mark_eV": -6.9, "upper_mark_eV": -2.1}, "O 2p": {"electrons_per_atom": 4.9, "centre_eV": -3.09, "lower_mark_eV": -6.9, "upper_mark_eV": -0.6}}, "shares_within_0.3_eV_of_the_valence_band_top_percent": {"O 2p": 95, "Fe 3d": 2, "V 3d": 1, "the rest": 1}, "shares_within_0.3_eV_of_the_conduction_band_bottom_percent": {"V 3d": 72, "O 2p": 23, "P 3p": 2, "the rest": 3}, "shares_of_the_highest_filled_state_percent": {"O 2p": 92, "Fe 3d": 6, "the rest": 2}, "shares_of_the_lowest_empty_state_percent": {"V 3d": 75, "O 2p": 18, "P 3p": 4, "the rest": 3}, "other_spins_edge_below_the_valence_band_top_eV": 0.1, "other_spins_edge_above_the_conduction_band_bottom_eV": 0.03, "top_and_bottom_have_opposite_spins": false}, "structure": {"cell": {"a": 8.319, "c": 21.495}, "sites": [["Fe", "3a", 0, 0, 0.0007], ["V", "3a", 0, 0, 0.2222], ["V", "3a", 0, 0, 0.4995], ["V", "3a", 0, 0, 0.7186], ["P", "9b", 0.0499, 0.3868, 0.7762], ["P", "9b", 0.0594, 0.6726, 0.2771], ["O", "9b", -0.0186, 0.8115, 0.5503], ["O", "9b", 0.0638, 0.209, 0.7649], ["O", "9b", 0.07, 0.2199, 0.0554], ["O", "9b", 0.0043, 0.8246, 0.2707], ["O", "9b", 0.1419, 0.4927, 0.1194], ["O", "9b", 0.1828, 0.7419, 0.6169], ["O", "9b", 0.1561, 0.4745, 0.8365], ["O", "9b", 0.1937, 0.7334, 0.3327]], "relaxed_in": "r²SCAN+U (U = 2.5 eV on Fe and 1 eV on V)", "starting_structure": "a calculated one from the Materials Project"}, "ground_state": {"method": "r²SCAN+U", "program": "our DFT code", "energy_above_hull_meV_per_atom": 38, "magnetic_order": "ferromagnetic", "kind_of_order_is_decided_in_this_method": false}, "notes_on_the_results": {"notes": ["The remaining notes are on the crystal's structure and ground state.", "The magnetic order is undecided, since the lowest states are too close to rank with confidence. The spins lie 8.3 Å or more apart and hardly couple, so they would be paramagnetic at all but the lowest temperatures.", "The gap depends on the order: in r²SCAN+U and on the same k-points, another state, with opposed spins and no net moment, has a gap that is 0.06 eV wider."]}, "run_times": {"this_property": ["Our DFT code, r²SCAN+U single point with density of states (34 atoms, 4×4×4 k-mesh, 8×8×8 k-mesh for the density of states, spin-polarised): 3.6 min on 16 vCPUs (AMD EPYC)."]}}